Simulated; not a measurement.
{"formula": "InAl3As4", "space_group": "P-43m", "property": "surface energy and band edges", "of": {"face": "(2 1 0)", "terminations": ["half a plane of Al, with As at 0.73 Å beneath it as cut", "As, with half a plane of Al at 0.62 Å and As at 1.24 Å beneath it as cut"]}, "method": {"name": "r²SCAN on a slab", "program": "dft"}, "notes": ["The cut isn't flat, but goes round some atoms.", "The cut breaks 6.7 Al–As (2.47 Å) and 4.0 In–As (2.61 Å) bonds per nm², for the two new faces together.", "The slab's two sides differ, so its energy and stress are their means, and any pair of numbers is in the order of the terminations.", "The slab is bare and stoichiometric. A learned potential (PET-OMat) chose its cut.", "The remaining notes are on the crystal's structure and ground state.", "The gap in r²SCAN is typically 20 to 30% too narrow, by our tests."], "caution": "Some of these results are doubtful; see the notes after them.", "structure": {"cell": {"a": 5.78}, "sites": [["In", "1a", 0, 0, 0], ["Al", "3c", 0, 0.5, 0.5], ["As", "4e", 0.2606, 0.2606, 0.2606]], "relaxed_in": "r²SCAN", "starting_structure": "an ordered model of a disordered alloy, made by putting other elements into a structure from the Materials Project or the Crystallography Open Database and relaxing it with the learned potential PET-OMat", "slab": {"atoms": 48, "thickness_A": 15.5, "surface_cell": {"a": 5.78, "b": 12.92, "gamma": 90.0}}}, "values": {"mean_surface_energy_J_per_m2": null, "ionisation_energy_eV": null, "electron_affinity_eV": null}, "ground_state": {"method": "r²SCAN", "program": "dft", "energy_above_hull_meV_per_atom": 11, "magnetic_order": "none"}, "notes_on_the_results": {"notes": ["As cut, the slab has an electric field inside, from a polar cut or from charge that passes between its sides, and it wasn't relaxed. Another termination of this face needn't have one. Such a field tilts a slab's levels, and makes its energy depend on its thickness. So its figures are unreliable, and none is given as a value."], "on_the_method": {"known_error": "None applies, since it gives no value."}}, "run_times": {"this_property": ["The learned potential PET-OMat, first guess at the structure, which DFT may not use (8 atoms): 7 s on 4 vCPUs (AMD EPYC).", "The learned potential PET-OMat, screening and relaxations of candidate slabs, 3 runs (at most 128 atoms): from 63 s (1 face) to 4.5 min (9 faces) on 16 vCPUs, summing to 7.0 min.", "r²SCAN single point, 9 runs: from 16 s (40 atoms, 12 k-points, cell with vacuum) to 1.7 min (48 atoms, 50 k-points, cell with vacuum) on 16 vCPUs (AMD EPYC), summing to 7.3 min.", "r²SCAN single point, 11 runs: from 9 s (8 atoms, 80 k-points) to 84 s (8 atoms, 1,300 k-points) on 4 vCPUs (AMD EPYC), summing to 6.0 min.", "r²SCAN relaxation in a fixed cell, 6 runs (cell with vacuum): from 16 s (24 atoms, 9 k-points, 6 steps) to 6.0 min (96 atoms, 4 k-points, 18 steps) on 16 vCPUs (AMD EPYC), summing to 10 min.", "r²SCAN single point with band energies, 3 runs (cell with vacuum): from 31 s (32 atoms, 16 k-points, bands at 24 k-points) to 4.3 min (96 atoms, 9 k-points, bands at 12 k-points) on 16 vCPUs (AMD EPYC), summing to 5.4 min.", "r²SCAN single point with band energies, 2 runs (8 atoms, bands at 1 k-point): 5 s (32 k-points) and 6 s (54 k-points) on 4 vCPUs (AMD EPYC).", "HSE06 single point (8 atoms, 54 k-points): 10 s on 16 vCPUs (AMD EPYC).", "HSE06 single point, 2 runs (24 atoms, cell with vacuum): 3.0 min (9 k-points) and 3.3 min (6 k-points) on 16 vCPUs (AMD EPYC).", "HSE06 single point (64 atoms, 4 k-points, cell with vacuum): 4.0 h on 32 vCPUs (AMD EPYC).", "Together these used 138 vCPU-hours.", "These runs were for 4 cuts of its faces together."]}}